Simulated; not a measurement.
{"material": "amorphous HfO₂", "defect": "interstitial Cl", "method": "These results are calculated by density functional theory, in the hybrid HSE06 unless a key names another functional. The film is modelled by 6 periodic cells, with no surface, which were chosen from 12 for a low energy and a wide gap. First the learned potential PET-MAD-S 1.6 quenched them from the melt at about 70 K/ps, with springs to keep hot anions from pairing. r²SCAN then aged each by keeping whichever of over 100 local disturbances lowered it, and r²SCAN+rVV10 relaxed it to zero stress. Plain r²SCAN then relaxed its atoms once more. Each site is a random hollow of a cell. The film only relaxes about the defect, and isn't melted or annealed with it, so an impurity that was there during growth may be bonded otherwise. The search can move the defect by a bond or more, and to another place at each charge. Our plane-wave PAW DFT code relaxed each charge at fixed volume and spin, first in r²SCAN (500 eV) from distorted starts and from the neighbouring charges' structures, and then in HSE06 (450 eV) from the best of those, at Γ. Spin–orbit coupling and zero-point motion are left out. Charged cells have Kumagai and Oba's correction, and vertical levels that of Gake et al., both in our own code, with the film's dielectric constants from perturbation theory in r²SCAN, at Γ in one to three of its cells.", "known_error": "In our tests, mostly on vacancies, H and main-group guests in oxides and nitrides, a site's thermodynamic level in HSE06 moved by 0.05 eV in VASP at the same structures (root mean square), by 0.2 in a cell four times as large, and by 0.2 with 60% more starts, which moved a mean of six sites by 0.1. Most hardly moved, and a few by 1 eV or more. Those starts moved HSE06's vertical levels by 0.4 eV, and formation energies in both HSE06 and r²SCAN by 0.2, apart from two sites in Si₃N₄. Where we compared them, HSE06's gaps of such cells lay from about 1.5 eV under measured ones (SiO₂ and AlN) to about 1 over (Nb₂O₅), so whether a level near an edge is in a real film's gap isn't settled.", "check_against_measurements": "In HSE06, eleven vertical levels in amorphous oxides were 0.9 eV from measured absorption, photoemission and detrapping energies (root mean square), which misses our bar of 0.6, though an absorption also has the attraction that these leave out. The error in a change was 1.2 eV, against 2.1 for predicting none. HSE06's thermodynamic levels in two silicate glasses failed against redox potentials in melts: under 80% of pairs were in order, and changes were worse than predicting none. A melt compensates each charge and these cells don't, and the errors follow the defect's charge, by about 1 eV for each unit.", "definitions": "A level is the Fermi level at which two relaxed charges are equal in energy, whatever barrier lies between them. A vertical level keeps the atoms of its first charge, and has no attraction between electron and hole. Each method's edges are its own highest filled and lowest empty levels of the same cell with nothing added. They can be tail states, and they and the film's own traps can lie on the miscoordinated atoms that a fast quench leaves. U is the level at which a charge gains an electron less that at which it loses one. It is given only at sites where every carrier is on or beside the defect, so its mean needn't be the difference of the mean levels. A carrier counts as spread if under about half of it lies in a sphere of 15 atoms' volume. So small a cell can't hold a shallow, hydrogen-like state. A state with no unpaired electron is spin-restricted. Each method has its own state of each charge, which is the lowest that it found, except that one with a spread carrier has to be 0.7 eV lower to count, and one with a carrier trapped elsewhere 0.5 eV. Charges that weren't tried can be lower, as the film itself can trap further carriers. A bond is any contact within 0.45 Å of the covalent radii's sum that no third atom bridges at over 80°. Formation energies have the Fermi level at the method's own valence edge, and exchange atoms with Cl₂ molecules. They leave out what the glass itself gained, where undoing the defect shows a gain. An atom's spin or share is that in its Voronoi cell.", "charges_tried": ["+1", "0", "−1"], "site": "5 of 6", "place_angstrom": [7.17, 1.56, 6.82], "the_host_cells_atoms_by_number_of_bonds_in_r2scan": {"Hf": {"5": 1, "6": 17, "7": 16, "8": 1, "9": 1}, "O": {"2": 2, "3": 48, "4": 22}}, "structure_before_relaxing_made_from_the_r2scan_host": {"lattice_angstrom": [[11.121, 0.202, -0.323], [0.203, 11.042, -0.149], [-0.323, -0.149, 10.817]], "positions_angstrom": {"Hf1": [4.98, 5.27, 3.17], "Hf2": [10.66, 5.91, 9.07], "Hf3": [10.78, 9.32, 4.62], "Hf4": [8.72, 0.39, 9.89], "Hf5": [2.32, 7.56, 9.04], "Hf6": [1.1, 0.61, 3.82], "Hf7": [5.89, 2.84, 9.09], "Hf8": [9.4, 3.11, 7.99], "Hf9": [2.0, 3.44, 8.98], "Hf10": [10.93, 4.09, 4.29], "Hf11": [3.6, 10.79, 1.56], "Hf12": [7.27, 9.58, 3.83], "Hf13": [7.41, 6.51, 8.43], "Hf14": [3.95, 2.83, 0.96], "Hf15": [3.06, 3.45, 5.33], "Hf16": [5.07, 8.08, 0.46], "Hf17": [4.77, 7.04, 6.09], "Hf18": [9.9, 5.91, 1.85], "Hf19": [1.32, 6.04, 6.31], "Hf20": [1.15, 1.34, 0.29], "Hf21": [9.69, 2.65, 1.61], "Hf22": [2.74, 8.35, 3.7], "Hf23": [10.43, 8.99, 8.41], "Hf24": [6.66, 0.23, 1.15], "Hf25": [2.11, 5.66, 0.87], "Hf26": [8.87, 1.4, 5.24], "Hf27": [3.83, 10.67, 5.91], "Hf28": [0.79, 0.04, 7.75], "Hf29": [7.2, 9.42, 6.94], "Hf30": [5.41, 1.33, 4.02], "Hf31": [8.52, 8.48, 0.38], "Hf32": [6.93, 5.32, 0.62], "Hf33": [4.43, 10.72, 9.2], "Hf34": [6.43, 3.91, 5.71], "Hf35": [0.59, 8.79, 1.26], "Hf36": [8.18, 6.65, 5.09], "O37": [8.67, 4.35, 1.07], "O38": [10.14, 7.97, 1.64], "O39": [5.57, 1.1, 10.1], "O40": [9.6, 5.77, 3.84], "O41": [1.12, 7.64, 5.08], "O42": [0.56, 7.69, 10.29], "O43": [5.56, 6.47, 1.66], "O44": [5.19, 10.17, 0.38], "O45": [9.01, 8.42, 4.2], "O46": [1.25, 2.38, 4.8], "O47": [3.94, 3.25, 9.78], "O48": [5.96, 7.8, 7.59], "O49": [0.91, 9.47, 3.23], "O50": [6.46, 4.76, 9.46], "O51": [1.7, 5.43, 9.55], "O52": [2.92, 0.15, 7.9], "O53": [0.31, 6.98, 7.92], "O54": [10.58, -0.02, 9.11], "O55": [3.12, 10.57, 3.61], "O56": [3.07, 6.75, 7.3], "O57": [9.07, 7.45, 9.44], "O58": [3.5, 6.95, 0.02], "O59": [9.49, 2.67, 3.74], "O60": [3.82, 1.52, 5.39], "O61": [0.0, 3.83, 8.78], "O62": [4.81, 3.33, 3.99], "O63": [5.56, 10.47, 4.6], "O64": [1.73, 7.18, 2.15], "O65": [0.06, 5.55, 0.54], "O66": [4.97, 1.23, 2.02], "O67": [7.13, 9.21, 1.81], "O68": [4.55, 5.03, 5.66], "O69": [10.21, 1.58, 6.78], "O70": [8.44, 3.38, 6.28], "O71": [6.57, 8.01, 5.03], "O72": [6.51, 7.24, 10.26], "O73": [10.36, 2.31, -0.39], "O74": [5.53, 10.49, 7.42], "O75": [10.8, 5.14, 6.0], "O76": [7.87, 2.03, 8.84], "O77": [2.0, 3.34, 0.27], "O78": [7.16, 0.42, 3.14], "O79": [8.53, 7.67, 6.91], "O80": [7.39, 10.06, 10.35], "O81": [1.75, 4.89, 4.66], "O82": [3.7, 8.69, 5.56], "O83": [8.36, -1.0, 8.35], "O84": [6.99, 5.67, 6.59], "O85": [2.42, 1.56, 2.18], "O86": [3.38, 4.58, 2.01], "O87": [4.05, 6.82, 4.01], "O88": [1.18, 1.61, 9.02], "O89": [6.84, 5.29, 4.09], "O90": [5.77, 3.83, 1.31], "O91": [3.92, 8.78, 2.04], "O92": [2.39, 3.99, 7.09], "O93": [8.87, 5.04, 8.53], "O94": [8.27, 1.39, 0.86], "O95": [10.12, 9.84, -0.04], "O96": [8.08, 10.58, 5.48], "O97": [11.11, 1.24, 1.8], "O98": [1.44, 9.28, 8.47], "O99": [1.82, 10.35, 0.72], "O100": [5.49, 3.0, 7.24], "O101": [10.67, 9.74, 6.53], "O102": [1.69, 10.79, 5.66], "O103": [6.91, 2.06, 5.01], "O104": [10.45, 11.26, 4.11], "O105": [3.31, 0.96, -0.1], "O106": [8.13, 6.72, 1.45], "O107": [3.96, 8.71, 9.39], "O108": [11.02, 4.19, 2.27], "Cl109": [7.17, 1.56, 6.82]}}, "gap_in_hse06_ev": 5.72, "gap_in_r2scan_ev": 4.56, "levels": [{"charges": "+1/0", "above_valence_edge_in_hse06_ev": 2.24, "below_conduction_edge_in_hse06_ev": 3.47, "above_valence_edge_in_r2scan_ev": 1.28}, {"charges": "0/−1", "above_valence_edge_in_hse06_ev": 1.23, "below_conduction_edge_in_hse06_ev": 4.49, "above_valence_edge_in_r2scan_ev": 0.53}, {"charges": "+1/−1", "above_valence_edge_in_hse06_ev": 1.74, "below_conduction_edge_in_hse06_ev": 3.98, "above_valence_edge_in_r2scan_ev": 0.91}], "vertical_levels": [{"from_charge": "+1", "to_charge": "0", "above_valence_edge_in_hse06_ev": 5.48, "below_conduction_edge_in_hse06_ev": 0.24}, {"from_charge": "0", "to_charge": "−1", "above_valence_edge_in_hse06_ev": 3.02, "below_conduction_edge_in_hse06_ev": 2.7}, {"from_charge": "−1", "to_charge": "0", "above_valence_edge_in_hse06_ev": -0.06, "below_conduction_edge_in_hse06_ev": 5.78, "notes_on_hse06": ["Here it lies within the valence band."]}], "u_by_charge_in_hse06_ev": {"0": -1.01}, "states_in_hse06": [{"charge": "+1", "unpaired_electrons": 0, "carriers": "on or beside the defect", "lowest_of_the_charges_tried_at_fermi_levels": "below 1.74 eV", "formation_energy_in_hse06_ev": -0.43, "formation_energy_in_r2scan_ev": 0.17, "correction_included_in_hse06_ev": 0.23, "bonds_of_the_added_Cl": "O at 1.66, Hf at 2.55 Å", "new_bonds_between_anions": ["O76–Cl109 at 1.66 Å"], "unpaired_electrons_tried_in_either_method": [0, 2], "starts": {"HSE06": 1, "r²SCAN": 21}, "largest_force_ev_per_angstrom": 0.025, "relaxed_positions_of_atoms_that_moved_over_0.15_angstrom": {"Hf1": [4.85, 5.38, 3.27], "Hf2": [10.59, 5.99, 9.25], "Hf3": [10.7, 9.17, 4.43], "Hf4": [8.93, 0.14, 10.06], "Hf7": [5.66, 3.08, 9.19], "Hf8": [9.51, 3.79, 7.28], "Hf9": [1.8, 3.4, 8.97], "Hf10": [10.77, 3.87, 4.32], "Hf13": [7.29, 6.67, 8.49], "Hf21": [9.72, 2.71, 1.43], "Hf23": [10.35, 8.84, 8.08], "Hf26": [8.75, 1.23, 4.78], "Hf28": [0.9, -0.13, 7.76], "Hf30": [5.52, 1.43, 4.08], "Hf31": [8.56, 8.49, 0.53], "Hf34": [6.24, 4.06, 5.77], "Hf36": [8.11, 6.52, 5.15], "O37": [8.72, 4.44, 0.96], "O40": [9.69, 5.76, 3.97], "O45": [8.9, 8.31, 4.16], "O47": [3.73, 3.27, 9.7], "O48": [5.89, 8.02, 7.74], "O50": [6.4, 4.96, 9.43], "O53": [0.18, 6.81, 7.87], "O54": [10.63, -0.34, 9.03], "O57": [9.05, 7.56, 9.54], "O59": [9.27, 2.64, 3.45], "O61": [-0.2, 3.85, 8.99], "O65": [0.11, 5.61, 0.69], "O68": [4.34, 5.07, 5.52], "O69": [9.98, 2.27, 5.99], "O70": [8.28, 4.52, 5.85], "O71": [6.51, 8.1, 5.16], "O73": [10.4, 2.03, -0.42], "O75": [10.85, 4.86, 6.13], "O76": [7.79, 2.88, 8.3], "O78": [7.28, 0.5, 3.22], "O84": [6.46, 5.89, 6.72], "O87": [4.09, 6.96, 4.09], "O89": [6.68, 5.49, 4.09], "O90": [5.85, 3.69, 0.76], "O93": [8.84, 5.35, 8.4], "O95": [10.13, 9.94, 0.37], "O98": [1.46, 9.06, 8.21], "O100": [5.28, 3.2, 7.3], "O101": [10.66, 9.76, 6.32], "O102": [1.74, 10.95, 5.68], "O103": [6.95, 2.19, 5.24], "O104": [10.47, 11.13, 3.94], "Cl109": [7.93, 1.26, 7.99]}}, {"charge": "0", "unpaired_electrons": 1, "carriers": "on or beside the defect", "formation_energy_in_hse06_ev": 1.82, "formation_energy_in_r2scan_ev": 1.45, "bonds_of_the_added_Cl": "Hf at 2.57, Hf at 2.70, Hf at 3.04 Å", "atoms_with_most_spin": [{"atom": "O76", "spin": 0.62, "from_the_added_atom_angstrom": 2.2, "bonds": "Hf at 2.15, Hf at 2.18, Hf at 2.29 Å"}, {"atom": "Cl109", "spin": 0.29}], "unpaired_electrons_tried_in_either_method": [1], "starts": {"HSE06": 1, "r²SCAN": 19}, "largest_force_ev_per_angstrom": 0.036, "relaxed_positions_of_atoms_that_moved_over_0.15_angstrom": {"Hf2": [10.58, 5.95, 9.21], "Hf3": [10.76, 9.19, 4.5], "Hf4": [8.88, 0.18, 9.98], "Hf7": [5.5, 3.07, 8.84], "Hf8": [9.39, 3.76, 7.25], "Hf9": [1.77, 3.4, 9.0], "Hf10": [10.83, 3.87, 4.35], "Hf13": [7.24, 6.6, 8.48], "Hf21": [9.73, 2.68, 1.46], "Hf23": [10.42, 8.84, 8.18], "Hf26": [8.79, 1.24, 4.81], "Hf28": [0.94, -0.15, 7.77], "Hf34": [6.27, 4.04, 5.76], "O39": [5.59, 1.3, 9.79], "O40": [9.74, 5.79, 3.91], "O47": [3.75, 3.38, 9.8], "O48": [5.91, 8.0, 7.69], "O50": [6.24, 4.87, 9.52], "O53": [0.22, 6.84, 7.89], "O54": [10.66, -0.31, 9.06], "O59": [9.26, 2.62, 3.44], "O60": [3.82, 1.47, 5.23], "O61": [-0.23, 3.81, 8.92], "O68": [4.34, 5.1, 5.44], "O69": [10.08, 2.39, 5.86], "O70": [8.32, 4.59, 5.75], "O73": [10.4, 2.02, -0.41], "O75": [10.79, 4.92, 6.13], "O76": [7.29, 3.39, 7.7], "O78": [7.33, 0.47, 3.23], "O83": [8.39, -1.22, 8.39], "O84": [6.33, 5.78, 6.83], "O89": [6.67, 5.45, 4.12], "O92": [2.21, 4.0, 7.14], "O93": [8.8, 5.3, 8.46], "O94": [8.24, 1.45, 0.72], "O95": [10.09, 9.96, 0.3], "O98": [1.51, 9.09, 8.26], "O100": [4.8, 3.13, 7.02], "O103": [6.96, 2.17, 5.21], "O104": [10.52, 11.15, 4.0], "Cl109": [8.24, 1.38, 7.8]}}, {"charge": "−1", "unpaired_electrons": 0, "lowest_of_the_charges_tried_at_fermi_levels": "above 1.74 eV", "formation_energy_in_hse06_ev": 3.05, "formation_energy_in_r2scan_ev": 1.98, "correction_included_in_hse06_ev": -0.1, "bonds_of_the_added_Cl": "Hf at 2.52, Hf at 2.55, Hf at 2.88 Å", "unpaired_electrons_tried_in_either_method": [0], "starts": {"HSE06": 1, "r²SCAN": 11}, "largest_force_ev_per_angstrom": 0.026, "relaxed_positions_of_atoms_that_moved_over_0.15_angstrom": {"Hf4": [8.88, 0.18, 9.97], "Hf7": [5.59, 3.06, 8.77], "Hf8": [9.28, 3.75, 7.25], "Hf9": [1.78, 3.4, 9.0], "Hf10": [10.84, 3.94, 4.33], "Hf13": [7.21, 6.59, 8.47], "Hf21": [9.73, 2.69, 1.44], "Hf23": [10.44, 8.83, 8.24], "Hf26": [8.79, 1.29, 4.81], "Hf28": [0.93, -0.15, 7.79], "Hf33": [4.58, 10.73, 9.17], "Hf34": [6.26, 4.03, 5.82], "O37": [8.68, 4.39, 0.92], "O39": [5.64, 1.28, 9.74], "O47": [3.76, 3.35, 9.78], "O48": [5.91, 8.03, 7.69], "O50": [6.21, 4.88, 9.52], "O54": [10.74, -0.4, 9.21], "O59": [9.2, 2.63, 3.39], "O60": [3.81, 1.47, 5.22], "O61": [-0.23, 3.81, 8.85], "O68": [4.32, 5.11, 5.43], "O69": [10.08, 2.57, 5.71], "O70": [8.28, 4.63, 5.76], "O73": [10.41, 2.01, -0.4], "O74": [5.59, 10.6, 7.3], "O76": [7.22, 3.31, 7.62], "O78": [7.33, 0.48, 3.22], "O79": [8.43, 7.54, 6.88], "O83": [8.41, -1.23, 8.41], "O84": [6.27, 5.81, 6.84], "O89": [6.64, 5.47, 4.13], "O92": [2.17, 4.02, 7.13], "O93": [8.78, 5.29, 8.49], "O94": [8.23, 1.46, 0.69], "O95": [10.06, 9.99, 0.36], "O98": [1.53, 9.08, 8.26], "O100": [4.72, 3.14, 7.0], "O103": [6.95, 2.18, 5.18], "Cl109": [9.02, 1.28, 7.68]}}]}